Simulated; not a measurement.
{"formula": "MgCd2ZnO4", "space_group": "Imma", "property": "point defect", "of": {"defect": "O vacancy", "site": ["O", "8i", 0.2314, 0.25, 0.4894]}, "method": {"name": "r²SCAN supercell at one k-point, searched from several starting structures in PBEsol, relaxed in VASP, given its energies by single points in our DFT code, corrected for its size, and set against HSE06's band edges", "program": "VASP 6.6.1 for the supercells' structures, with our DFT code for their energies, our DFT code for the band edges and the permittivity, and pydefect 0.10.1 for the correction", "known_error": "Seven anion vacancies' levels were 0.6 eV from measured ones on average; formation energies were 0.5 eV off for Schottky and Frenkel pairs, nearly all in halides, and a like calculation of neutral oxygen vacancies was 0.8 eV off. All those tests but the oxygen vacancies' had VASP's energies for the supercells, and not our DFT code's. The cells weren't relaxed again in our DFT code, which would usually change the energies only slightly."}, "notes": ["The remaining notes are on the crystal's structure and ground state.", "The gap of an oxide of Zn, Cd, In or tetravalent Sn in r²SCAN is often half the real one."], "caution": "Some of these results are doubtful; see the notes after them.", "structure": {"cell": {"a": 6.327, "b": 6.345, "c": 8.975}, "sites": [["Mg", "4c", 0.25, 0.25, 0.25], ["Cd", "4a", 0, 0, 0], ["Cd", "4d", 0.25, 0.25, 0.75], ["Zn", "4b", 0, 0, 0.5], ["O", "8h", 0, 0.0206, 0.2577], ["O", "8i", 0.2314, 0.25, 0.4894]], "relaxed_in": "r²SCAN", "starting_structure": "a calculated one from the Alexandria database"}, "values": {"host_band_gap_eV": 1.92, "stable_charges": [2, 1, 0], "further_charges_may_be_stable": true, "transition_levels": [{"charges": "+2/+1", "above_valence_band_eV": 1.81, "below_conduction_band_eV": 0.12}, {"charges": "+1/0", "above_valence_band_eV": 1.9, "below_conduction_band_eV": 0.03}], "formation_energy_with_fermi_level_at_valence_band_top_eV": {"+2": -2.46, "+1": -0.65, "0": 1.25}, "formation_energy_with_fermi_level_in_mid_gap_eV": -0.53, "growth_for_these_energies": {"favours_the_defect": "most", "chemical_potentials_from_elements_at_0_K_eV": {"O": -2.51}, "in_equilibrium_with": ["the phases into which the crystal would decompose, in its place", "elemental Cd", "solid CdO from the Materials Project"]}, "opposite_growth": {"chemical_potentials_from_elements_at_0_K_eV": {"O": -1.1}, "in_equilibrium_with": ["the phases into which the crystal would decompose, in its place", "O₂ gas at 1000 K and 1 bar"], "adds_to_formation_energy_eV": 1.41}, "unpaired_electrons": {"+2": 0, "+1": 1, "0": 0}}, "ground_state": {"method": "r²SCAN", "program": "our DFT code", "energy_above_hull_meV_per_atom": 77, "magnetic_order": "none"}, "notes_on_the_results": {"notes": ["Charges from +2 to 0 were calculated, in a supercell of 96 atoms whose images lie 11.0 Å apart. There, at one mean-value k-point, away from Γ, VASP relaxed seven defect structures with PBEsol, and then, with r²SCAN, the best at each charge that the defect held. A relaxation stops, often at its first step in the second functional, once it is predicted to gain under 4 meV more in the first or 8 meV in the second, and that gain is counted. One that runs out of steps may have up to 50 meV left. The size correction (after Kumagai and Oba) uses a static permittivity of 17.7 to 18.5 by axis. Of two sites it is on the one that is lowest at a charge of +2, by 0.29 eV in PBEsol. Its other charges were started only there, and on another site its levels may differ.", "Aligned by the mean electrostatic potential, HSE06's valence-band top lies 0.81 eV below r²SCAN's, and its conduction-band bottom 0.15 eV above r²SCAN's, whose gap is 0.96 eV with the supercell's settings. Unless it is said below, a deep level stays put while those edges move, so its depth changes by that edge's shift.", "The formation energies and levels are from single points in our DFT code with r²SCAN, at the same k-point, on the structures that VASP relaxed: the perfect cell's and the defect's at charges of +2, +1 and 0. The elements' energies are our DFT code's too, as the chemical potentials are. The structures, the spins and the orbitals that decide which states count are VASP's. So are r²SCAN's own gap and band edges above.", "At a charge of +2, its nearest Mg (at first 2.15 Å away) moves about 0.2 Å outwards, its 2 nearest Zn (at first 2.16 Å away) move about 0.15 Å outwards, and its 3 nearest Cd (at first 2.33 Å away) move about 0.05 Å outwards. At a charge of +1, with one unpaired electron and 55% of the atoms' spin on five O and three Cd, its nearest Mg (at first 2.15 Å away) moves about 0.2 Å outwards, its 2 nearest Zn (at first 2.16 Å away) move about 0.15 Å outwards, and its 3 nearest Cd (at first 2.33 Å away) move about 0.05 Å inwards. At a charge of 0, its nearest Mg (at first 2.15 Å away) moves about 0.15 Å outwards, its 2 nearest Zn (at first 2.16 Å away) move about 0.1 Å outwards, and its 3 nearest Cd (at first 2.33 Å away) move about 0.2 Å inwards.", "These energies put the crystal 77 meV per atom above its competing phases of other formulas, so it is taken as level with them, which narrows the chemical potentials' range or fixes them.", "No run was made at a negative charge, since the search stops where PBEsol shows no level of the defect's own for more electrons, so such a state isn't ruled out.", "O₂ is taken as no richer than at 1000 K and 1 bar, and all else is at 0 K. With the Fermi level less than 1.23 eV above the valence-band top its energy is below zero, so it would form until it had pushed the Fermi level back. No growth is in equilibrium with so unstable a crystal. Its own atoms' chemical potentials are on average 0.08 eV higher than those that are used, and one element's may be many times that, which would shift the formation energies, but not the levels.", "The charge +1 is stable by only 0.04 eV, which is within this method's error, so it may not be stable at all."]}, "run_times": {"this_property": ["Our DFT code, r²SCAN single point, 5 runs: from 14 s (16 atoms, 4×4×4 k-mesh) to 82 s (96 atoms, 1 k-point) on 4 vCPUs (Intel Xeon), summing to 4.0 min.", "Our DFT code, HSE06 single point with band energies, 2 runs (16 atoms, 75 k-points): 45 s (bands at 3 k-points) and 59 s (bands at 1 k-point) on 16 vCPUs (AMD EPYC).", "Our DFT code, r²SCAN single point with band energies (16 atoms, 5×5×5 k-mesh, bands at 4 k-points): 6 s on 16 vCPUs (AMD EPYC).", "Our DFT code, r²SCAN DFPT Γ-point phonons, permittivity and Born charges with their ground state (16 atoms, 5×5×5 k-mesh, 7×7×7 k-mesh for the density and further k-points of its own for the field's response): 96 s on 16 vCPUs (AMD EPYC).", "pydefect, finite-size charge corrections, 9 runs: 2 s each on 4 vCPUs (AMD EPYC), summing to 18 s.", "Its runs, timed or not, include those on the perfect crystal, and any on an element, but not those behind its hull of competing phases."]}}